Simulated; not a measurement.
{"formula": "Rb6HgSe4", "space_group": "P6_3mc", "property": "surface energy and band edges", "of": {"face": "(1 0 -1 0)", "termination": "Rb, with 2 Rb at 0.93 Å beneath it as cut"}, "method": {"name": "r²SCAN+rVV10 on a slab, with HSE06 for the band edges that are marked so", "program": "dft", "known_error": "In our tests on ten faces, ionisation energies were on average 0.4 eV off in HSE06 and 0.8 in r²SCAN, and up to 1.1 and 1.7 too low (MgO), and seven faces' affinities 0.3 and 0.4 eV off on average, and up to 0.9 and 1.2; the surface energy is untested."}, "notes": ["The cut breaks 11.5 Rb–Se (3.35 to 3.96 Å) bonds per nm², for the two new faces together.", "The slab is bare and stoichiometric. A learned potential (PET-OMat) chose its cut and starting positions, from which r²SCAN+rVV10 relaxed it, with its middle held. A reconstruction may have been missed.", "The values leave out spin–orbit coupling.", "The remaining notes are on the crystal's structure and ground state.", "The gap in r²SCAN+rVV10 is typically 20 to 30% too narrow, by our tests."], "values": {"surface_energy_J_per_m2": 0.28, "ionisation_energy_eV": 2.98, "electron_affinity_eV": 1.35, "ionisation_energy_hse06_eV": 3.26, "electron_affinity_hse06_eV": 1.07, "gap_at_face_eV": 1.63, "tensile_surface_stress_averaged_over_directions_N_per_m": 0.0, "outer_atoms_move_out_from_slab_middle_A": {"Rb": -0.26}}, "structure": {"cell": {"a": 10.73, "c": 8.102}, "sites": [["Rb", "6c", 0.1494, 0.8506, 0], ["Rb", "6c", 0.4756, 0.5244, 0.3185], ["Hg", "2b", "1/3", "2/3", 0.6949], ["Se", "2b", "1/3", "2/3", 0.0345], ["Se", "6c", 0.1931, 0.8069, 0.595]], "relaxed_in": "r²SCAN+rVV10", "starting_structure": "a calculated one from the Materials Project", "slab": {"atoms": 66, "thickness_A": 27.9, "surface_cell": {"a": 8.1, "b": 10.73, "gamma": 90.0}}}, "ground_state": {"method": "r²SCAN+rVV10", "program": "dft", "energy_above_hull_meV_per_atom": 0, "magnetic_order": "none"}, "notes_on_the_results": {"notes": ["Another cut of this face gives 0.4 J/m²."]}, "run_times": {"this_property": ["The learned potential PET-OMat, first guess at the structure, which DFT may not use (22 atoms): 9 s on 4 vCPUs (Intel Xeon).", "The learned potential PET-OMat, screening and relaxations of candidate slabs, 4 runs (at most 128 atoms): from 77 s (1 face) to 5.5 min (12 faces) on 16 vCPUs (Intel Xeon), summing to 10 min.", "r²SCAN+rVV10 relaxation in a fixed cell, 8 runs (cell with vacuum): from 24 s (44 atoms, 2 k-points, 4 steps) to 5.8 min (132 atoms, 4 k-points, 7 steps) on 16 vCPUs, summing to 13 min.", "r²SCAN+rVV10 single point, 22 runs: from 16 s (44 atoms, 4 k-points, cell with vacuum) to 7.8 min (132 atoms, 15 k-points, cell with vacuum) on 16 vCPUs, summing to 36 min.", "r²SCAN+rVV10 single point, 3 runs (22 atoms): from 42 s (16 k-points) to 70 s (30 k-points) on 4 vCPUs (Intel Xeon), summing to 2.7 min.", "r²SCAN+rVV10 single point with band energies, 4 runs (6 k-points, cell with vacuum): from 1.8 min (66 atoms, bands at 10 k-points) to 7.1 min (132 atoms, bands at 10 k-points) on 16 vCPUs (AMD EPYC), summing to 13 min.", "r²SCAN+rVV10 single point with band energies, 2 runs (22 atoms, bands at 1 k-point): 24 s (12 k-points) and 39 s (3×3×3 k-mesh) on 4 vCPUs (Intel Xeon).", "HSE06 single point (22 atoms, 3×3×3 k-mesh): 37 s on 32 vCPUs (Intel Xeon).", "HSE06 single point, 4 runs (cell with vacuum): from 79 s (44 atoms, 2 k-points) to 8.8 min (88 atoms, 2 k-points) on 16 vCPUs, summing to 15 min.", "Together these used 24 vCPU-hours.", "These runs were for 6 cuts of its faces together."]}}